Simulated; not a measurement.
{"formula": "ScWN3", "space_group": "R3c", "property": "point defect", "of": {"defect": "Sc on W's site"}, "method": {"name": "DD-RSH-CAM supercell at one k-point, with the atoms held where r²SCAN left them after a search in PBEsol, and corrected for its size", "program": "VASP 6.6.1, with our DFT code for the band gap and the permittivities, and pydefect 0.10.1 for the correction"}, "notes": ["Charges from +3 to −3 were calculated, in a supercell of 80 atoms whose images lie 10.6 Å apart. There, at one mean-value k-point, away from Γ, VASP relaxed 23 defect structures with PBEsol, and then, with r²SCAN, the best at each charge that the defect held. A relaxation stops, often at its first step in the second functional, once it is predicted to gain under 4 meV more in the first or 8 meV in the second, and that gain is counted. One that runs out of steps may have up to 50 meV left. The size correction (after Kumagai and Oba) uses a static permittivity of 23 to 90 by axis.", "Where Sc has a partly filled d or f shell, its levels are less sure, since its structures and spins come from semilocal functionals, and a hybrid too can misplace such a shell.", "This Sc has no valence electron left to give once the defect's charge is −3, so at +3 the further holes are on the host's atoms. Only the nearest neighbours are listed, so longer bonds may be left out.", "The remaining notes are on the crystal's structure and ground state.", "The gap in r²SCAN is typically 20 to 30% too narrow, by our tests.", "With spin–orbit coupling a gap in r²SCAN is usually too narrow, so it needn't be nearer the real one than the gap without."], "caution": "Some of these results are doubtful; see the notes after them.", "structure": {"cell": {"a": 5.318, "c": 14.16}, "sites": [["Sc", "6a", 0, 0, 0], ["W", "6a", 0, 0, 0.2207], ["N", "18b", 0.0545, 0.3402, 0.2782]], "relaxed_in": "r²SCAN", "starting_structure": "a calculated one from the Alexandria database"}, "values": {"host_band_gap_eV": 2.39, "stable_charges": [3, -3], "transition_levels": [{"charges": "+3/-3", "above_valence_band_eV": 1.28, "below_conduction_band_eV": 1.11}]}, "ground_state": {"method": "r²SCAN", "program": "our DFT code", "energy_above_hull_meV_per_atom": 49, "magnetic_order": "none"}, "notes_on_the_results": {"notes": ["VASP then ran DD-RSH-CAM on seven of the defect's structures and on the perfect cell, with the atoms held. Those are the states that were stable in r²SCAN or might become so, with any other spin that lay lowest in PBEsol but that neither of the two could hold, and the hybrid hasn't tested any other charge. The valence-band top is the perfect cell's highest level, moved by r²SCAN's step from its k-point to the true top, and the gap of 2.4 eV is DD-RSH-CAM's by our DFT code. These values leave out spin–orbit coupling, which narrows the ground state's gap by 0.11 eV. DD-RSH-CAM's share of exact exchange falls from 100% at short range to 9% at long range, which is the inverse of the crystal's electronic permittivity, and is half way between at 0.3 Å. Where a band edge is made of d levels whose shell isn't full, DD-RSH-CAM's gap can be far too wide: by 1 to 3 eV in the monoxides from MnO to NiO (Liu et al., 2020, J. Phys.: Condens. Matter 32, 015502). In our tests it is 0.7 eV too wide in TiO₂, whose shell is empty, and in LiCoO₂, whose cobalt has no moment, it is 6.5 eV where HSE06 gives 4.2.", "As the Fermi level rises through the gap, the defect's charge goes from +3 to −3. (+3/−3) lies 1.28 eV above the valence-band top and 1.11 eV below the conduction-band bottom. It takes more than one electron at once (negative U), and there the charge +2 lies 0.28 eV higher, +1 lies 0.97 eV higher, 0 lies 1.42 eV higher, −1 lies 1.89 eV higher and −2 lies 0.66 eV higher.", "Counting from the valence-band top, the study from r²SCAN's energies, in HSE06's gap of 2.4 eV, has (+3/−3) at 1.21 eV. That puts (+3/−3) 1.23 eV below HSE06's conduction-band bottom.", "At a charge of −3, it has 6 N at 2.09 to 2.29 Å, where W had 6 N at 1.87 to 2.24 Å. At a charge of +3, it has 6 N at 2.09 to 2.42 Å, where W had 6 N at 1.87 to 2.24 Å, and one N atom has moved 1.7 Å towards the defect's site, and two N have formed a bond of 1.31 Å.", "At a charge of +3, DD-RSH-CAM leaves a force of 1.8 eV/Å, net of any in the perfect cell, on an atom, so that state might gain up to some tenths of an eV by relaxing."], "on_the_method": {"known_error": "This sort of defect wasn't checked systematically, but donors' levels deeper than 0.1 eV were 0.4 eV from measured ones on average, and anion vacancies' 0.2 eV."}}, "run_times": {"this_property": ["Our DFT code, r²SCAN DFPT permittivity and Born charges with their ground state (10 atoms, 5×5×5 k-mesh, further k-points of its own for the field's response): 36 s on 4 vCPUs (AMD EPYC 7R13).", "Our DFT code, RPA@r²SCAN dielectric matrix at one q-point with its ground state (10 atoms, 4 k-points, 1,038 empty bands, 150 eV screening cutoff): 18 s on 16 vCPUs (AMD EPYC).", "Our DFT code, DD-RSH-CAM single point (10 atoms, 108 k-points): 26 s on 16 vCPUs (AMD EPYC).", "Our DFT code, DD-RSH-CAM's screened stand-in single point with band energies (10 atoms, 108 k-points, bands at 4 k-points): 56 s on 16 vCPUs (AMD EPYC).", "Our DFT code, r²SCAN single point (10 atoms, 108 k-points): 9 s on 4 vCPUs (AMD EPYC).", "Our DFT code, HSE06 single point with band energies (10 atoms, 108 k-points, bands at 4 k-points): 41 s on 16 vCPUs (AMD EPYC).", "Our DFT code, r²SCAN single point with band energies (10 atoms, 196 k-points, bands at 4 k-points): 10 s on 4 vCPUs (AMD EPYC).", "Our DFT code, r²SCAN DFPT Γ-point phonons, permittivity and Born charges with their ground state (10 atoms, 5×5×5 k-mesh, further k-points of its own for the field's response): 23 s on 16 vCPUs (AMD EPYC).", "pydefect, finite-size charge corrections, 35 runs: 2 to 5 s each on 4 vCPUs, summing to 85 s.", "Its runs, timed or not, include those on the perfect crystal, and the semilocal search for the defect's structures."]}}